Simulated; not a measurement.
{"formula": "BaY2Si2O7F2", "space_group": "P-1", "property": "electronic permittivity and Born charges", "method": {"name": "HSE06 perturbation theory, with the ions held, on the structure from r²SCAN", "program": "dft", "known_error": "In our tests of HSE06 on 19 crystals without moments, the electronic permittivity was typically 2% from the measured one, and at worst 35% too low."}, "notes": ["The indices and the reflectance, at normal incidence, hold well below the gap and above the vibrations, and the polarisability is by Clausius and Mossotti's relation. A single permittivity is a mean over directions, and the single index and the reflectance follow from the mean electronic permittivity. The principal indices are listed lowest first, and the birefringence is their spread.", "Tensors have x along a and y in the plane of a and b, and a Born tensor is that of the atom at its site's listed position, with a row for each direction of the field. An element's sites are numbered in the structure's order.", "The structure's stability wasn't tested in HSE06.", "The remaining notes are on the crystal's structure and ground state.", "The gap in r²SCAN is typically 20 to 30% too narrow, by our tests."], "structure": {"cell": {"a": 5.168, "b": 6.842, "c": 11.744, "alpha": 92.96, "beta": 102.14, "gamma": 111.48}, "sites": [["Ba", "2i", 0.094, 0.3803, 0.2497], ["Y", "2i", 0.1729, 0.2017, 0.624], ["Y", "2i", 0.3166, 0.1948, 0.9559], ["Si", "2i", 0.2722, 0.9321, 0.218], ["Si", "2i", 0.372, 0.7516, 0.5656], ["O", "2i", 0.0215, 0.2737, 0.7909], ["O", "2i", 0.1272, 0.8534, 0.5558], ["O", "2i", 0.1722, 0.0587, 0.1168], ["O", "2i", 0.2942, 0.554, 0.6399], ["O", "2i", 0.3171, 0.0689, 0.3476], ["O", "2i", 0.4253, 0.7027, 0.4395], ["O", "2i", 0.448, 0.1183, 0.7846], ["F", "2i", 0.2862, 0.8261, 0.9457], ["F", "2i", 0.346, 0.4817, 0.0705]], "relaxed_in": "r²SCAN", "starting_structure": "a measured one from the Crystallography Open Database"}, "values": {"electronic_permittivity": 2.9, "refractive_index": 1.7, "principal_refractive_indices": [1.689, 1.71, 1.714], "birefringence": 0.025, "reflectance_below_the_gap": 0.068, "electronic_polarisability_Å3_per_formula_unit": 17.3, "electronic_permittivity_tensor": [[2.93, -0.02, -0.01], [-0.02, 2.87, -0.02], [-0.01, -0.02, 2.91]], "born_charges_e": [{"site": "Ba", "mean": 2.72, "tensor": [[2.66, -0.15, -0.1], [-0.2, 2.74, 0.19], [-0.14, 0.17, 2.75]]}, {"site": "Y1", "mean": 3.72, "tensor": [[3.91, -0.11, -0.02], [-0.02, 3.76, -0.1], [-0.17, -0.12, 3.49]]}, {"site": "Y2", "mean": 3.78, "tensor": [[3.6, 0.04, -0.04], [0.1, 3.55, -0.14], [0.06, -0.13, 4.18]]}, {"site": "Si1", "mean": 3.06, "tensor": [[3.29, -0.03, 0.21], [-0.15, 2.75, 0.05], [0.14, -0.22, 3.13]]}, {"site": "Si2", "mean": 3.18, "tensor": [[3.15, -0.09, -0.12], [-0.04, 3.26, -0.21], [0.15, 0.03, 3.13]]}, {"site": "O1", "mean": -1.94, "tensor": [[-1.99, -0.07, -0.02], [-0.1, -1.95, 0.23], [-0.05, 0.24, -1.89]]}, {"site": "O2", "mean": -2.02, "tensor": [[-2.26, 0.49, -0.27], [0.49, -1.92, -0.01], [-0.28, -0.04, -1.88]]}, {"site": "O3", "mean": -1.95, "tensor": [[-1.7, -0.09, -0.07], [-0.03, -1.82, 0.38], [-0.12, 0.52, -2.34]]}, {"site": "O4", "mean": -2.01, "tensor": [[-1.76, 0.12, 0.08], [0.05, -2.82, 0.34], [0.07, 0.24, -1.45]]}, {"site": "O5", "mean": -1.93, "tensor": [[-1.71, -0.29, -0.21], [-0.25, -1.89, -0.57], [-0.15, -0.53, -2.19]]}, {"site": "O6", "mean": -1.94, "tensor": [[-2.19, -0.19, 0.57], [-0.16, -1.5, -0.03], [0.53, -0.04, -2.13]]}, {"site": "O7", "mean": -1.97, "tensor": [[-2.53, 0.31, 0.02], [0.28, -1.34, 0.14], [0.05, 0.16, -2.03]]}, {"site": "F1", "mean": -1.35, "tensor": [[-1.46, 0.16, -0.39], [0.13, -1.14, -0.09], [-0.45, -0.08, -1.45]]}, {"site": "F2", "mean": -1.33, "tensor": [[-1.0, -0.11, 0.35], [-0.12, -1.68, -0.16], [0.35, -0.18, -1.3]]}]}, "ground_state": {"method": "r²SCAN", "program": "dft", "energy_above_hull_meV_per_atom": 0, "magnetic_order": "none"}, "run_times": {"this_property": ["HSE06 single point (28 atoms, 12 k-points): 24 s on 16 vCPUs (AMD EPYC).", "HSE06 DFPT permittivity and Born charges with their ground state (28 atoms, 12 k-points): 11 min on 16 vCPUs (AMD EPYC).", "Together these used 3.1 vCPU-hours."]}}